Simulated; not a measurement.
{"material": "amorphous Si₁₆Se₈₄", "family": "selector and phase-change alloys", "design": {"base": "Se", "second": "Si", "second_percent": 16, "third": null, "third_percent": 0, "fourth": null, "fourth_percent": 0}, "nominal_atomic_percent": {"Se": 84.0, "Si": 16.0}, "method": "One cell of this glass, which learned potentials quenched from the melt and DFT then relaxed. One cell's values scatter about the glass's. The melts were cooled under a load, which was chosen to bring six trial glasses near their measured densities. So fast a quench leaves more disorder than a real glass has, and the composition may really crystallise or unmix. VASP then calculated the cells in r²SCAN+rVV10 at one k-point, without spin. A cell counts as relaxed if no force is over 0.15 eV/Å. A learned potential proposes how the ions follow a strain or a field, and directions in which it slides are pinned. That can leave one cell's modulus a fifth too high. The moduli are Voigt's averages, an upper bound. Neighbours are counted within 0.4 Å of the sum of their covalent radii but not across four-membered rings, and their means are over the atoms. The mean bond length averages each kind of bond's median. The formation energy is from the elements' crystals and molecules, whose runs had their own cutoff and k-meshes, with no correction. The electrons' responses are plain r²SCAN's. The spectrum is of independent electrons on a finer mesh, with the empty bands raised by HSE06's shift. Tauc's line is fitted where α is 100,000 to 400,000 per cm. The index is at 1550 nm, from that spectrum alone. The index leaves out the defects' absorption, below the Tauc gap or under 0.25 eV in r²SCAN. A nearly gapless cell's index can be a fifth from the others'.", "check_against_measurements": {"summary": "Against measurements on chalcogenide films and glasses, this method's mean error, and its root-mean-square error in a change, were: density 3% low and 4% (32 cases, and 1 with no value); Young's modulus 14% low and 20% (32 cases); index 7% high and 11% (18 cases); dielectric constant κ 4% high and 24% (8 cases, and 2 with no value); Tauc gap 22% low and 29% (27 cases). Over amorphous materials of all sorts, they were 1% high and 2% for 50 bond lengths, and 1% high and 13% for 53 coordination numbers. Between like materials the Tauc gap did no better than predicting no change. There were too few cases to judge dielectric constant κ. No formation energy or thermal conductivity was compared.", "properties": {"density": {"bar": "met", "least_change_taken_as_resolved": "10%"}, "Young's modulus": {"bar": "missed, with an error in a change of 20%, against a bar of 13% and 44% for predicting no change", "least_change_taken_as_resolved": "22%"}, "refractive index": {"bar": "missed, with an error in a change of 11%, against a bar of 3.5% and 22% for predicting no change", "least_change_taken_as_resolved": "13%"}, "mean bond length": {"bar": "missed, with an error in a change of 2.7% among films, against a bar of 2% and 22% for predicting no change", "least_change_taken_as_resolved": "4%"}, "mean coordination number": {"bar": "missed, with an error in a change of 13% (15% among films), against a bar of 10% and 69% for predicting no change", "least_change_taken_as_resolved": "17%"}}, "failed": {"Tauc gap, between like materials": "an error in a change of 29%, against a bar of 9% and 24% for predicting no change"}}, "atoms_in_the_cell": {"Se": 84, "Si": 16}, "density_g_per_cm3": 3.822, "youngs_modulus_gpa": 14.075, "mean_coordination": 2.32, "mean_bond_length_angstrom": 2.326, "formation_energy_ev_per_atom": -0.145, "static_dielectric_constant": 6.959, "refractive_index": 2.365, "tauc_gap_ev": 1.609, "bulk_modulus_gpa": 11.015, "shear_modulus_gpa": 5.468, "electronic_dielectric_constant": 5.681, "hse06_gap_between_levels_at_gamma_ev": 2.044, "failures": [], "structure_from_the_learned_potential": {"cubic_cell_side_angstrom": 14.56, "positions_angstrom": {"Se": [[4.184, 11.342, 5.212], [11.78, 3.108, 7.327], [5.205, 2.162, 12.091], [2.542, 12.732, 0.552], [12.604, 2.399, 5.259], [1.017, 3.74, 3.195], [3.157, 10.066, 3.469], [0.493, 2.84, 0.004], [12.403, 11.576, 0.394], [11.477, 9.734, 8.99], [0.097, 0.641, 0.842], [9.748, 13.234, 10.245], [1.999, 3.338, 11.299], [0.044, 12.777, 3.216], [9.992, 12.135, 6.654], [8.891, 7.726, 2.476], [14.091, 7.338, 10.311], [8.529, 6.617, 4.488], [3.546, 13.921, 7.791], [12.536, 13.634, 3.974], [6.85, 8.753, 1.869], [7.833, 5.003, 8.55], [2.358, 7.099, 1.374], [2.286, 3.158, 5.137], [3.953, 10.781, 0.179], [5.402, 1.948, 6.555], [9.18, 9.818, 14.213], [12.328, 0.685, 0.837], [7.286, 5.026, 11.978], [8.737, 8.307, 6.145], [2.004, 0.812, 4.959], [6.885, 3.023, 5.011], [12.104, 5.162, 4.058], [4.632, 1.5, 2.501], [5.264, 8.002, 10.244], [2.954, 6.502, 5.321], [8.964, 1.114, 7.396], [1.831, 4.899, 9.621], [6.24, 12.997, 1.273], [3.514, 14.057, 10.098], [3.774, 4.315, 8.315], [12.031, 1.008, 13.045], [14.402, 5.674, 3.574], [5.015, 11.231, 12.727], [13.749, 11.511, 6.952], [6.573, 1.66, 10.241], [7.606, 8.479, 10.445], [6.635, 1.842, 13.98], [9.932, 4.838, 13.993], [4.718, 7.008, 3.853], [12.551, 8.122, 5.808], [9.352, 13.6, 13.892], [4.146, 6.388, 7.408], [12.869, 0.117, 6.026], [11.729, 3.494, 2.42], [6.364, 10.656, 5.063], [6.955, 13.884, 4.628], [13.509, 8.154, 13.757], [2.415, 8.742, 12.22], [14.201, 10.46, 3.02], [11.974, 13.531, 9.51], [13.206, 4.877, 7.857], [0.427, 1.563, 11.024], [3.814, 5.07, 13.526], [1.159, 9.39, 4.468], [0.591, 8.533, 8.571], [3.502, 14.426, 13.815], [6.711, 13.091, 8.141], [13.899, 10.909, 11.592], [10.028, 2.775, 10.697], [6.596, 8.923, 6.726], [10.444, 10.085, 12.216], [4.423, 9.995, 9.34], [1.616, 5.885, 13.978], [8.448, 1.442, 2.042], [1.951, 12.398, 10.815], [5.965, 7.678, 14.501], [12.099, 4.609, 0.44], [13.085, 4.537, 11.854], [11.701, 6.637, 7.471], [10.53, 6.547, 10.719], [1.315, 0.017, 7.002], [5.253, 5.057, 2.591], [9.479, 12.221, 2.569]], "Si": [[3.337, 10.63, 11.282], [8.293, 6.328, 10.366], [10.129, 11.744, 0.437], [10.795, 4.576, 11.885], [5.277, 0.395, 0.602], [6.95, 0.28, 6.692], [12.491, 10.132, 13.206], [6.678, 1.298, 3.516], [13.732, 2.49, 12.69], [13.247, 9.372, 7.598], [8.957, 13.509, 8.138], [11.773, 11.787, 8.038], [8.353, 13.801, 1.363], [7.892, 3.538, 10.325], [0.164, 8.817, 11.927], [4.424, 6.253, 0.851]]}}, "structure_relaxed_by_dft": {"cubic_cell_side_angstrom": 14.545, "positions_angstrom": {"Se": [[4.309, 11.37, 5.058], [11.846, 3.106, 7.332], [5.211, 2.258, 12.031], [2.449, 12.779, 0.379], [12.661, 2.379, 5.248], [1.037, 3.779, 3.192], [3.233, 10.108, 3.374], [0.454, 2.788, 0.006], [12.36, 11.548, 0.487], [11.484, 9.645, 8.94], [0.063, 0.59, 0.823], [9.689, 13.253, 10.256], [1.978, 3.199, 11.359], [0.102, 12.755, 3.234], [9.981, 12.152, 6.675], [8.881, 7.582, 2.526], [14.063, 7.349, 10.341], [8.462, 6.455, 4.526], [3.539, 13.923, 7.733], [12.566, 13.566, 4.008], [6.864, 8.698, 1.98], [7.836, 5.059, 8.518], [2.313, 7.165, 1.369], [2.297, 3.141, 5.11], [3.868, 10.817, 0.104], [5.409, 2.075, 6.563], [9.151, 9.784, 14.248], [12.282, 0.659, 0.847], [7.323, 5.018, 11.941], [8.753, 8.147, 6.162], [2.007, 0.795, 4.904], [6.863, 3.102, 4.974], [12.07, 5.099, 4.135], [4.567, 1.573, 2.427], [5.305, 8.023, 10.212], [2.977, 6.485, 5.424], [8.973, 1.168, 7.354], [1.85, 4.876, 9.781], [6.147, 13.016, 1.251], [3.48, 14.065, 10.049], [3.688, 4.14, 8.386], [11.934, 1.009, 13.062], [14.354, 5.673, 3.627], [5.034, 11.206, 12.68], [13.732, 11.516, 6.949], [6.582, 1.661, 10.222], [7.63, 8.508, 10.531], [6.629, 1.898, 13.928], [9.89, 4.845, 13.958], [4.711, 6.973, 3.92], [12.662, 8.111, 5.736], [9.299, 13.557, 13.893], [4.239, 6.169, 7.455], [12.892, 0.082, 6.063], [11.682, 3.494, 2.436], [6.465, 10.581, 5.06], [6.831, 13.951, 4.609], [13.554, 8.174, 13.791], [2.442, 8.722, 12.083], [14.277, 10.434, 3.049], [11.951, 13.436, 9.592], [13.254, 4.86, 7.897], [0.353, 1.481, 10.999], [3.769, 5.197, 13.463], [1.275, 9.355, 4.466], [0.615, 8.43, 8.557], [3.478, 14.489, 13.699], [6.691, 13.14, 8.096], [13.862, 10.931, 11.623], [10.046, 2.782, 10.635], [6.659, 8.892, 6.776], [10.433, 10.062, 12.265], [4.486, 10.003, 9.254], [1.553, 5.927, 13.976], [8.398, 1.46, 2.01], [1.964, 12.37, 10.734], [5.937, 7.715, 0.029], [12.047, 4.663, 0.473], [13.085, 4.53, 11.855], [11.747, 6.583, 7.313], [10.57, 6.557, 10.692], [1.281, 14.492, 6.93], [5.159, 5.047, 2.602], [9.382, 12.224, 2.609]], "Si": [[3.383, 10.622, 11.194], [8.329, 6.36, 10.353], [10.077, 11.721, 0.49], [10.792, 4.581, 11.858], [5.235, 0.453, 0.54], [6.933, 0.374, 6.67], [12.485, 10.136, 13.257], [6.605, 1.373, 3.476], [13.676, 2.452, 12.677], [13.286, 9.343, 7.573], [8.938, 13.551, 8.137], [11.755, 11.742, 8.059], [8.266, 13.794, 1.364], [7.908, 3.55, 10.269], [0.181, 8.849, 11.932], [4.358, 6.279, 0.861]]}}, "run_times": ["melt and quench on a learned NEP in LAMMPS, and an anneal on PET-MAD-S 1.6, 6 runs (100 atoms): 663 to 718 s each on 4 vCPUs (Intel Xeon).", "r²SCAN+rVV10 relaxation in VASP, 6 runs (100 atoms): 572 to 1,681 s each on 16 vCPUs (AMD EPYC, Intel Xeon).", "r²SCAN response to a field in VASP, 4 runs (100 atoms): 1,222 to 3,058 s each on 16 vCPUs (AMD EPYC, Intel Xeon).", "r²SCAN+rVV10 force constants in VASP, 4 runs (100 atoms): 695 to 868 s each on 16 vCPUs (AMD EPYC, Intel Xeon).", "r²SCAN+rVV10 elastic constants in VASP, 6 runs (100 atoms): 772 to 1,872 s each on 16 vCPUs (AMD EPYC, Intel Xeon).", "HSE06 levels in VASP, 4 runs (100 atoms): 186 to 275 s each on 16 vCPUs (AMD EPYC).", "r²SCAN optical spectrum in VASP, 4 runs (100 atoms): 591 to 948 s each on 16 vCPUs (AMD EPYC)."]}